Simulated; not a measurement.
{"formula": "Fe3Al2Si3", "space_group": "P-1", "property": "point defect", "of": {"defect": "In on Si's site", "site": ["Si", "2i", 0.4582, 0.587, 0.6521]}, "method": {"name": "HSE06 supercell at one k-point, with the atoms held where r²SCAN left them after a search in PBEsol, and corrected for its size", "program": "VASP 6.6.1, with our DFT code for the band gap and the permittivities, and pydefect 0.10.1 for the correction", "known_error": "Only two deep acceptors' levels were checked, which were 0.06 and 0.13 eV deeper than measured."}, "notes": ["Charges from +1 to −3 were calculated, in a supercell of 80 atoms whose images lie 9.9 Å apart. There, at one mean-value k-point, away from Γ, VASP relaxed 15 defect structures with PBEsol, and then, with r²SCAN, the best at each charge that the defect held. A relaxation stops, often at its first step in the second functional, once it is predicted to gain under 4 meV more in the first or 8 meV in the second, and that gain is counted. One that runs out of steps may have up to 50 meV left. The size correction (after Kumagai and Oba) uses a static permittivity of 37 to 49 by axis, from our DFT code's perturbation theory with r²SCAN. That functional gives this crystal a direct gap of only 0.43 eV, so the permittivity is a rough one, from a coarse k-mesh that avoids the points of high symmetry. Of three sites it is on the one that is lowest at a charge of −1, by 0.60 and 0.77 eV in PBEsol. Its other charges were started only there, and on another site its levels may differ.", "Only the nearest neighbours are listed, so longer bonds may be left out.", "HSE06 may make the gap of a non-magnetic compound of Fe far too wide, as it does pyrite's by over 1 eV, so levels may lie nearer one edge or both than is given.", "The remaining notes are on the crystal's structure and ground state.", "In an intermetallic compound, boride, carbide or silicide of a transition metal, the gap in r²SCAN can be too wide as well as too narrow."], "caution": "Some of these results are doubtful; see the notes after them.", "structure": {"cell": {"a": 4.561, "b": 6.27, "c": 7.392, "alpha": 101.84, "beta": 106.79, "gamma": 100.59}, "sites": [["Fe", "2i", 0.0392, 0.2913, 0.4143], ["Fe", "2i", 0.1345, 0.3181, 0.0569], ["Fe", "2i", 0.3645, 0.028, 0.2328], ["Al", "2i", 0.0505, 0.6443, 0.272], ["Al", "2i", 0.4135, 0.6749, 0.0511], ["Si", "2i", 0.1802, 0.9771, 0.8876], ["Si", "2i", 0.2752, 0.0411, 0.5322], ["Si", "2i", 0.4582, 0.587, 0.6521]], "relaxed_in": "r²SCAN", "starting_structure": "a measured one from the Crystallography Open Database"}, "values": {"host_band_gap_eV": 1.0}, "ground_state": {"method": "r²SCAN", "program": "our DFT code", "energy_above_hull_meV_per_atom": 0, "magnetic_order": "none"}, "notes_on_the_results": {"notes": ["VASP then ran HSE06 on three of the defect's structures and on the perfect cell, with the atoms held. Those are the states that were stable in r²SCAN or might become so, and the hybrid hasn't tested any other charge. The valence-band top is the perfect cell's highest level, moved by r²SCAN's step from its k-point to the true top, and the gap of 1.0 eV is HSE06's by our DFT code.", "In a hybrid, at least one of this crystal's defects came out stable throughout the gap with its spin spread over many atoms. So the host's own atoms probably take moments in any cell that has spin, which then lies far too low beside those that were run without it. No charge or level here is settled.", "As the Fermi level rises through the gap, the defect's charge seems to go from 0 to −2. (0/−2) isn't settled: at a charge of −1, a further hole may well be held like the one before it, but this method can't show by how much. Whatever that state's energy, the charges 0 and −2 cross 0.13 eV above the valence-band top and 0.87 eV below the conduction-band bottom. The charge of 0 may not be stable at all, since the state at a charge of −1 may lie lower. No positive state was found to be stable in the gap.", "Counting from the valence-band top, the study from r²SCAN's energies, in the same gap, has (0/−1) not settled; (−1/−2) at 0.61 eV.", "At a charge of −2, with one unpaired electron, it has 5 Fe at 2.47 to 2.68 Å, 1 Si at 2.60 Å and 4 Al at 2.78 to 2.97 Å, where Si had 5 Fe at 2.28 to 2.50 Å, 1 Si at 2.46 Å and 4 Al at 2.77 to 2.99 Å. At a charge of 0, with one unpaired electron, it has 5 Fe at 2.44 to 2.66 Å, 1 Si at 2.61 Å and 4 Al at 2.78 to 2.97 Å, where Si had 5 Fe at 2.28 to 2.50 Å, 1 Si at 2.46 Å and 4 Al at 2.77 to 2.99 Å.", "At a charge of 0, HSE06 leaves a force of 0.8 eV/Å, net of any in the perfect cell, on an atom, so that state might gain up to some tenths of an eV by relaxing.", "Not every starting structure settled in the search for a distortion that traps a hole at a charge of −1, so a lower state at a charge of 0 may have been missed.", "These further numbers aren't settled. By HSE06's own states, at 0, −1 and −2, (−1/−2) lies 2.12 eV inside the valence band."]}, "run_times": {"this_property": ["Our DFT code, r²SCAN single point (16 atoms, 60 k-points): 6 s on 4 vCPUs (AMD EPYC).", "Our DFT code, HSE06 single point with band energies (16 atoms, 96 k-points, bands at 4 k-points): 4.7 min on 16 vCPUs (Intel Xeon).", "Our DFT code, r²SCAN single point with band energies (16 atoms, 112 k-points, bands at 4 k-points): 5 s on 16 vCPUs (AMD EPYC).", "Our DFT code, r²SCAN DFPT permittivity and Born charges with their ground state (16 atoms, 45 k-points): 81 s on 16 vCPUs (AMD EPYC).", "Our DFT code, r²SCAN DFPT Γ-point phonons with their ground state (16 atoms, 45 k-points): 42 s on 16 vCPUs (Intel Xeon).", "pydefect, finite-size charge corrections, 17 runs: 1 to 3 s each on 4 vCPUs, summing to 37 s.", "Its runs, timed or not, include those on the perfect crystal, and the semilocal search for the defect's structures."]}}